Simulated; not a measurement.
{"formula": "Cs3AlGe2O7", "space_group": "C2/c", "property": "band gap under pressure", "method": {"name": "r²SCAN, from cells of slightly less and more volume with the shape and atoms relaxed, at 0 K", "program": "dft", "known_error": "In our tests of r²SCAN on nine mostly stiff crystals without moments, the gap's dE/d ln V was on average 1.0 eV from the measured one and its dE/dP 7 meV per GPa, though a soft crystal's error per GPa can be many times that."}, "notes": ["The remaining notes are on the crystal's structure and ground state.", "The gap in r²SCAN is typically 20 to 30% too narrow, by our tests."], "structure": {"cell": {"a": 9.684, "b": 17.272, "c": 7.657, "beta": 126.72}, "sites": [["Cs", "4e", 0, 0.0125, 0.25], ["Cs", "8f", 0.2112, 0.1956, 0.7307], ["Al", "4e", 0, 0.4415, 0.25], ["Ge", "8f", 0.1618, 0.4009, 0.7388], ["O", "4e", 0, 0.6444, 0.25], ["O", "8f", 0.1005, 0.3788, 0.476], ["O", "8f", 0.1403, 0.1361, 0.0607], ["O", "8f", 0.158, 0.4979, 0.2661]], "relaxed_in": "r²SCAN", "starting_structure": "a measured one from the Crystallography Open Database"}, "values": {"gap_slope_with_pressure_meV_per_GPa": 105, "gap_slope_with_log_volume_eV": -3.42, "least_direct_gap_slope_with_log_volume_eV": -3.54, "hydrostatic_bulk_modulus_GPa": 32.6}, "ground_state": {"method": "r²SCAN", "program": "dft", "energy_above_hull_meV_per_atom": 0, "band_gap_eV": 4.29, "magnetic_order": "none"}, "notes_on_the_results": {"notes": ["With 2% less and more volume (steps of 0.02 in ln V), and the shape and atoms relaxed, the pressure changes by +0.69 and −0.61 GPa, which is a bulk modulus of 32.6 GPa. Each 1% of volume changes a by 0.29%, b by 0.50% and c by 0.29%, and the angles too.", "The r²SCAN gap changes by +68 meV when squeezed and by −68 meV when stretched, so dE/d ln V is −3.42 eV and dE/dP is 104.9 meV per GPa.", "The least direct gap changes by +71 meV when squeezed and by −70 meV when stretched, so its dE/d ln V is −3.54 eV and its dE/dP is 108.5 meV per GPa."]}, "run_times": {"this_property": ["r²SCAN relaxation in a fixed cell, 7 runs (26 atoms, 72 k-points): from 27 s (4 steps) to 48 s (5 steps) on 16 vCPUs (AMD EPYC), summing to 4.1 min.", "r²SCAN single point with band energies, 3 runs (26 atoms, 3×3×3 k-mesh, bands at 42 k-points): 12 to 15 s each on 16 vCPUs (AMD EPYC), summing to 41 s.", "Together these used 76 vCPU-minutes."]}}